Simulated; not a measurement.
{"formula": "KSrAs", "space_group": "Pnma", "property": "relaxed structure and formation energy", "method": {"name": "r²SCAN+rVV10", "program": "dft"}, "notes": ["A learned potential took the relaxation's first steps, and DFT finished it. No distortion of lower symmetry was looked for, except any that an order of spins or orbitals brings, so the crystal may be unstable against one.", "The hull is built from a list of measured and predicted phases of these elements, in the same method. Most of those were relaxed by a learned potential and then loosely by DFT, which in a few left the potential's cell as it was.", "The formation energy is relative to bcc K, fcc Sr (ferromagnetic in r²SCAN+rVV10, unlike the real metal; the moments lower that metal by about 8 meV per Sr atom) and grey As.", "The gap in r²SCAN+rVV10 is typically 20 to 30% too narrow, by our tests."], "structure": {"cell": {"a": 8.516, "b": 5.184, "c": 9.069}, "sites": [["K", "4c", 0.0139, 0.25, 0.1745], ["Sr", "4c", 0.1538, 0.25, 0.5854], ["As", "4c", 0.2866, 0.25, 0.9031]], "relaxed_in": "r²SCAN+rVV10", "before_relaxation": {"source": "a calculated one from the Open Quantum Materials Database", "space_group": "Pnma", "cell": {"a": 8.711, "b": 5.217, "c": 9.142}, "sites": [["K", "4c", 0.019, 0.25, 0.17], ["Sr", "4c", 0.1508, 0.25, 0.5836], ["As", "4c", 0.2898, 0.25, 0.8993]]}}, "values": {"formation_energy_eV_per_atom": -1.013, "energy_above_hull_meV_per_atom": 0, "cohesive_energy_eV_per_atom": 2.99, "band_gap_eV": 1.74, "gap_is_direct": true, "least_direct_gap_eV": 1.74, "density_g_per_cm3": 3.35, "volume_Å3_per_atom": 33.37, "magnetic_order": "none", "dimensions_of_bonding": 3, "is_polar": false, "nearest_neighbours_Å": {"Sr–As": 3.1, "K–As": 3.38}, "neighbours": {"K": "5 As (1 at 3.38, 2 at 3.71 and 2 at 3.73 Å) and 2 Sr at 3.67 Å [1 more As at 4.29 Å]", "Sr": "4 As (1 at 3.10, 2 at 3.12 and 1 at 3.13 Å) [SrAs₄ tetrahedron, angles 100 to 116°]", "As": "4 Sr (1 at 3.10, 2 at 3.12 and 1 at 3.13 Å) and 5 K (1 at 3.38, 2 at 3.71 and 2 at 3.73 Å)"}, "shortest_distances_of_other_pairs_Å": {"Sr–Sr": 4.0}, "lowest_mixture_of_other_formulas": [{"formula": "Sr3As2", "space_group": "Pnma", "share_of_atoms": 0.556, "formation_energy_eV_per_atom": -1.357, "structure_is_by_analogy": true}, {"formula": "K3As", "space_group": "P6_3/mmc", "share_of_atoms": 0.444, "formation_energy_eV_per_atom": -0.468, "structure_is_from": "the Materials Project"}], "energy_above_that_mixture_meV_per_atom": -51}, "notes_on_the_results": {"notes": ["Through its 4 As, Sr shares edges with 2 Sr, and corners with 8 Sr (Sr–As–Sr 113 to 124°). That count leaves out K.", "Only estimates put some other structures of this formula higher, so one may still be lower. They rest partly on stored DFT results in the DFT code's r²SCAN and the DFT code's r²SCAN+rVV10, shifted by a fit to the scale of the DFT code's r²SCAN+rVV10, and partly on a structure that a learned potential relaxed, and DFT didn't. Of those with another symmetry than this one, the nearest are in space groups P4/nmm and P-62m, and are estimated to lie about 55 and 150 meV per atom higher.", "The relaxed crystal is itself among the listed phases, one from OQMD.", "No moments survive from a start with parallel spins.", "The band gap is direct, at Γ."], "on_the_method": {"known_error": "On compounds with a large volume per atom in our tests, it missed measured formation enthalpies by 0.06 eV per atom and volumes by 1.7% on average. Its competing phases and elements may have used any of our builds. Put on one zero, their energies agreed within 0.13 meV per atom in nine of ten, but about one magnetic run in fifty ended in another state."}}, "run_times": {"relaxation_and_ground_state": ["The learned potential PET-MAD, first guess at the structure, which DFT may not use (12 atoms): 11 s on 4 vCPUs (AMD EPYC).", "r²SCAN+rVV10 single point, 2 runs (12 atoms): 11 s (24 k-points, spin-polarised) and 16 s (90 k-points) on 4 vCPUs (AMD EPYC).", "r²SCAN+rVV10 relaxation (12 atoms, 24 k-points, 5 steps): 18 s on 4 vCPUs (AMD EPYC).", "r²SCAN+rVV10 single point with band energies (12 atoms, 24 k-points, bands at 54 k-points): 8 s on 16 vCPUs (AMD EPYC).", "r²SCAN+rVV10 single point with band energies (12 atoms, 24 k-points, bands at 4 k-points): 11 s on 4 vCPUs (AMD EPYC).", "Together these used 6.6 vCPU-minutes."]}}